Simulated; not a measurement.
{"formula": "RbTlMoS4", "space_group": "Cmcm", "property": "effective masses", "method": {"name": "r²SCAN+rVV10 without spin–orbit coupling or phonons, as the bare bands' conductivity masses, averaged over each edge's carriers at 300 K", "program": "The DFT code and BoltzTraP2 26.3.1", "known_error": "In our tests against HSE06 with spin–orbit coupling, r²SCAN's mean masses were 8% off for the electrons of 12 semiconductors and 13% off for the holes of nine, which were mostly too light."}, "notes": ["A carrier's mass is the harmonic mean over directions.", "The distance to the next band is the least at one k-point, among the states within 0.1 eV of the edge.", "Spin–orbit coupling on its heavy atoms can change the masses markedly.", "Coordinates of k are in the reciprocal axes of the conventional cell.", "The remaining notes are on the crystal's structure and ground state.", "Without spin–orbit coupling, a narrow gap in r²SCAN+rVV10 of a compound of Sb, Te, Hg or Tl can be too wide as well as too narrow."], "structure": {"cell": {"a": 7.069, "b": 11.903, "c": 10.226}, "sites": [["Rb", "4c", 0, 0.2929, 0.25], ["Tl", "4a", 0, 0, 0], ["Mo", "4c", 0, 0.639, 0.25], ["S", "8f", 0, 0.2551, 0.5763], ["S", "8g", 0.2526, 0.5314, 0.25]], "relaxed_in": "r²SCAN+rVV10", "starting_structure": "a calculated one from the Alexandria database"}, "values": {"electron_mass_mₑ": 0.52, "electron_masses_by_direction_mₑ": {"along a": 0.36, "along b": 0.63, "along c": 0.73}, "electron_density_of_states_mass_mₑ": 0.52, "effective_density_of_conduction_states_at_300_K_per_cm3": 9.5e+18, "conduction_bottom_at": "zone-boundary point k = (0, 1, 0)", "distance_to_the_next_conduction_band_eV": 0.43, "hole_mass_mₑ": 1.1, "hole_masses_by_direction_mₑ": {"along c": 0.5, "along b": 2.0, "along a": 5.6}, "hole_density_of_states_mass_mₑ": 1.8, "effective_density_of_valence_states_at_300_K_per_cm3": 6e+19, "valence_top_at": "Γ", "distance_to_the_next_valence_band_eV": 0.5}, "ground_state": {"method": "r²SCAN+rVV10", "program": "dft", "energy_above_hull_meV_per_atom": 84, "magnetic_order": "none"}, "run_times": {"this_property": ["r²SCAN+rVV10 single point with band energies, 6 runs (14 atoms, 63 k-points): from 10 s (bands at 53 k-points) to 32 s (bands at 249 k-points) on 16 vCPUs (Intel Xeon), summing to 2.1 min.", "BoltzTraP2, band interpolation and Boltzmann transport (14 atoms, 3 bands, 476 irreducible k-points): 10 s on 4 vCPUs (Intel Xeon).", "Together these used 34 vCPU-minutes."]}}